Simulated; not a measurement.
{"formula": "CsBiSnI6", "space_group": "P312", "property": "refractive index and optical absorption", "method": {"name": "r²SCAN with spin–orbit coupling, by independent particles, with the shift that would give HSE06's gap without the coupling, and without excitons, local fields or phonons", "program": "dft", "known_error": "In our tests it missed 15 measured gaps of compounds of Tl, Pb or Bi by 0.4 eV on average, mostly too low, and eight refractive indices were 4% too high."}, "notes": ["Each transition is smeared by 0.1 eV, which limits how well an onset is placed.", "The remaining notes are on the crystal's structure and ground state.", "Without spin–orbit coupling, the gap in r²SCAN+rVV10 of a compound of Pb, Bi or Po can be far wider than the real one, as it is in PbTe and Bi₂Te₃.", "With spin–orbit coupling a gap in r²SCAN+rVV10 is usually too narrow, so it needn't be nearer the real one than the gap without."], "caution": "Some of these results are doubtful; see the notes after them.", "values": {"refractive_index_at_long_wavelengths": 2.31, "electronic_permittivity": 5.32, "refractive_index_at_589_nm": 2.67, "refractive_index_at_589_nm_by_polarisation": {"across c": 2.73, "along c": 2.56}, "birefringence_at_long_wavelengths": 0.039, "birefringence_at_589_nm": 0.168, "abbe_number": null, "onset_of_direct_absorption_at_1_per_μm_eV": 1.95, "onset_above_band_gap_eV": 0.14, "onset_of_direct_absorption_at_10_per_μm_eV": 2.62, "direct_absorption_at_589_nm_per_μm": 3.3, "efficiency_of_an_ideal_solar_cell_0.5_μm_thick_by_direct_absorption_percent": 21.6}, "structure": {"cell": {"a": 8.085, "c": 7.937}, "sites": [["Cs", "1a", 0, 0, 0], ["Bi", "1d", "1/3", "2/3", 0.5], ["Sn", "1f", "2/3", "1/3", 0.5], ["I", "6l", 0.0077, 0.3875, 0.265]], "relaxed_in": "r²SCAN+rVV10", "starting_structure": "a calculated one from the Alexandria database"}, "ground_state": {"method": "r²SCAN+rVV10", "program": "dft", "energy_above_hull_meV_per_atom": 58, "magnetic_order": "none"}, "notes_on_the_results": {"notes": ["Every transition is moved up by 0.39 eV, which without the coupling would make the least direct gap 2.77 eV, as in HSE06. The coupling narrows r²SCAN's least direct gap by 0.92 eV, to 1.46 eV, which the shift makes 1.85 eV. It narrows r²SCAN's band gap by 0.94 eV, and the same change turns the 2.76 eV in HSE06 into 1.81 eV.", "The absorption at 589 nm is rough: near that height above the edge, a sum on this k-mesh without the coupling is up to 60% off the converged absorption. The absorption that is given below without the coupling is the converged one.", "Some polarisation reaches 1 per μm at 1.93 eV, and at 2.50 eV all of them do, a spread of 0.57 eV. By axis, it is first reached at 1.93 eV across c and 2.50 eV along c. In between, the strongest absorption falls back to 1.8 per μm, at 2.44 eV.", "Up to 9 eV, the mean ε₂, smoothed by 0.1 eV, has peaks of 0.76 at 2.2 eV, 5.4 at 2.8 eV, 7.2 at 4.3 eV and 6.8 at 5.0 eV.", "Light of 589 nm lies above the direct gap, so the index there is the real part of a complex one, which we haven't tested and which can change fast with the wavelength. The mean index rises by 0.4975 from 656 to 486 nm, for an Abbe number of 3.4, which doesn't count, since the crystal absorbs at or near those wavelengths.", "Sunlight (AM1.5G) offers 19.3 mA/cm² above the band gap of 1.81 eV, of which a film 500 nm thick on a mirror, with no reflection at its front, absorbs 15.5. With only the radiative loss of a perfect absorber with that gap, a film's efficiency would be 21.6%.", "Without the coupling, by the same functional and shift, absorption would reach 1 per μm at 2.85 eV, which is 0.09 eV above its band gap of 2.76 eV; the index at 589 nm would be 2.42; the Abbe number would be 7.7; a film's efficiency would be 6.5%."]}, "run_times": {"this_property": ["r²SCAN single point, 2 runs (9 atoms): 16 s (3×3×3 k-mesh) and 33 s (96 k-points) on 4 vCPUs (Intel Xeon).", "r²SCAN single point with band energies, 3 runs (9 atoms, 3×3×3 k-mesh): from 57 s to 67 s (both of those: bands at 39 k-points) on 4 vCPUs (Intel Xeon), summing to 3.1 min.", "HSE06 single point with band energies (9 atoms, 3×3×3 k-mesh, bands at 4 k-points): 57 s on 16 vCPUs (Intel Xeon).", "r²SCAN+SOC single point with band energies (9 atoms, 3×3×3 k-mesh, with a search for the band edges over many further k-points): 23 s on 16 vCPUs (Intel Xeon).", "r²SCAN+SOC single point with independent-particle optics (9 atoms, 4×4×4 k-mesh, 12×12×12 k-mesh for the optics, 286 bands): 14 min on 16 vCPUs (Intel Xeon).", "r²SCAN single point with independent-particle optics (9 atoms, 4×4×4 k-mesh, 12×12×12 k-mesh for the optics, 143 bands): 2.2 min on 16 vCPUs (Intel Xeon).", "r²SCAN single point with independent-particle optics (9 atoms, 4×4×4 k-mesh, 143 bands, k·p interpolation between the k-points): 94 s on 4 vCPUs (Intel Xeon).", "Together these used 5.0 vCPU-hours."]}}